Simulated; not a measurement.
{"material": "amorphous SiO₂/largely crystalline HfO₂ with an oxide layer of 50% Ba and 50% Dy", "family": "dipole layers between amorphous silica and largely crystalline hafnia", "design": {"dopant": "Dy", "codopant": "Ba", "share": 50}, "added_cations_1e14_per_cm2": {"Ba": 3.63, "Dy": 3.63}, "method": "Learned potentials made this structure. NEP89 quenched the two films, and PET-MAD relaxed them, and then, with every mass set to 25 u, melted the middle of the stack at 5000 K, held it at 3200 K for 4.5 ps, cooled it to 1400 K in 9 ps and then to 100 K, and relaxed it. r²SCAN in our DFT code at 500 eV (PAW, Γ point, dipole correction) then relaxed it for up to 12 steps, towards 0.12 eV/Å. Atoms tagged 0 stayed where the potentials put them, and those tagged 2 moved as one body. The undoped stacks' and crystalline oxides' values were calculated beforehand in our DFT code, with the same PAW files. A threshold shift is the vacuum step of a blank, which is the same stack with a layer of HfO₂, less this stack's. The learned potential is poor for open 4f shells, so it melted Y in place of Dy, and only the DFT relaxation tells the two apart. There Dy is trivalent, with its 4f electrons held in the core, so their levels are left out of the gap.", "check_against_measurements": "This method missed its check: for six elements, differences between mean shifts were 0.32 V off, where 0.25 was allowed and predicting no change gives 0.44. That supports a large change's direction, and not its size. The other quantities are unchecked. No measured shift was compared for Ba. Measured with Dy alone, in other stacks: about −0.25 V from a 1 nm cap, of which an unknown share reached the interface (Van Elshocht et al., Journal of Vacuum Science and Technology B 27, 209, 2009).", "limits": "There is no silicon channel, gate metal or fixed charge, and the layer was put at the interface by hand. The potentials have no explicit long-range electrostatics. PET-MAD's energies favour large dipoles more than r²SCAN's do, so it probably exaggerates differences between layers. The slab's free faces can set its gap. The melt's height is fixed by an assumed volume for each oxide, which the added thickness mostly repeats.", "note": "This is one small glass. Its step scatters from glass to glass by 0.6 to 1.2 V, depending on the layer, so only the mean of many is a prediction. A state's shares are as our DFT code divides it among the atoms, and another division would give other shares.", "caution": "Some of these results are doubtful; see the notes after them.", "zero_of_the_shifts": "The blank only adds HfO₂ to HfO₂, which should shift nothing, yet its vacuum step lies 0.26 ± 0.05 V from that of the stack with no layer, for an unknown cause. So the zero of these shifts is unsure by about that much, and those from the blank were mostly more negative than the measured ones.", "threshold_shift_of_all_cells_V": {"mean": -0.98, "standard_error": 0.08, "cells": 128, "mean_from_the_stack_with_no_layer": -0.715}, "r2SCAN": {"vacuum_step_hafnia_less_silica_eV": -0.016, "slab_gap_eV": 3.838, "highest_filled_state_shares": {"O": 0.95, "Si": 0.02, "Hf": 0.02, "Ba": 0.01, "Dy": 0.0}, "lowest_empty_state_shares": {"O": 0.7, "Si": 0.2, "Hf": 0.01, "Ba": 0.06, "Dy": 0.03}, "threshold_shift_V": -1.379, "largest_force_left_eV_per_angstrom": 0.1, "dopants": {"Ba": {"effective_coordination_number": 4.43, "oxygen_bond_angstrom": 2.651, "share_of_its_oxygens_on_Si": 0.47, "share_of_its_oxygens_on_Hf": 0.6}, "Dy": {"effective_coordination_number": 5.52, "oxygen_bond_angstrom": 2.26, "share_of_its_oxygens_on_Si": 0.33, "share_of_its_oxygens_on_Hf": 0.67}}, "Si_O_Si_bridges": 42, "oxygens_on_one_Si": 12, "O_O_bonds": 0}, "structure_from_the_learned_potentials": {"cell_angstrom": [10.5, 10.5, 30.0], "elements": "O O Si O Si O O O O O Si Si O O O O O O O Si O O Si O O O O O Si O O O O Si O Si O Si O O Si O O O Si O O O Si O Si Si Si Si Si O O O O O O O O O Si Si Si Si O Si O Si O O O Hf O O O O O O O Hf Hf O O O O O Hf Hf O O O O O O Hf Hf O O Hf O Hf O O Hf Hf O Hf Hf O O Hf O Hf O O Hf O O O O O O Hf O Hf O O Hf O O O Hf O Hf Hf O O Hf Hf O Ba Ba O Dy O O O Dy Ba O Ba O O O O O Dy Dy", "tags": "111011001000011111000100110010101011101010011011010000000011000001111111212212121112222111212211112111111221122112221222212122221122111211222112111111111111111111", "positions_angstrom": [[2.71, 3.035, 11.806], [10.217, 4.69, 9.74], [1.051, 0.616, 9.37], [2.556, 7.418, 8.93], [1.836, 1.64, 12.124], [2.554, 6.056, 14.792], [2.048, 0.667, 8.103], [3.734, 3.728, 6.17], [1.266, 9.637, 10.012], [0.396, 8.59, 7.886], [4.088, 7.032, 8.58], [5.14, 9.681, 7.051], [4.251, 5.845, 7.492], [1.001, 1.739, 13.467], [5.27, 0.204, 12.901], [8.069, 6.777, 14.045], [0.406, 7.22, 10.198], [0.878, 5.204, 11.966], [7.866, 5.01, 7.781], [4.957, 4.532, 6.854], [5.914, 10.472, 8.252], [8.038, 0.062, 9.824], [1.022, 4.642, 8.744], [4.654, 8.32, 7.79], [6.51, 2.381, 11.988], [6.426, 8.813, 10.407], [7.579, 8.41, 8.081], [7.849, 2.363, 8.52], [7.804, 6.145, 12.625], [9.134, 9.117, 6.009], [8.814, 2.331, 10.954], [1.551, 3.405, 7.832], [7.151, 4.251, 10.159], [1.189, 8.236, 9.234], [5.123, 5.296, 14.58], [10.335, 5.885, 10.891], [4.287, 8.493, 11.876], [7.139, 3.821, 8.6], [3.496, 5.353, 12.353], [9.204, 5.132, 5.638], [2.341, 4.609, 11.477], [6.347, 9.361, 5.976], [3.873, 10.435, 6.378], [2.276, 4.825, 9.836], [3.944, 9.781, 12.879], [7.524, 7.031, 5.894], [6.391, 6.797, 12.078], [10.106, 1.076, 8.792], [2.306, 0.413, 6.52], [1.134, 1.555, 10.664], [7.704, 5.474, 6.232], [7.001, 9.549, 9.076], [0.225, 5.644, 6.025], [2.143, 3.384, 6.29], [7.676, 8.526, 6.456], [5.615, 3.677, 8.071], [6.231, 4.824, 5.826], [2.024, 1.841, 5.786], [4.886, 6.733, 9.937], [7.881, 4.477, 12.642], [0.423, 7.21, 5.569], [0.58, 5.734, 7.619], [1.295, 9.807, 5.854], [1.266, 4.502, 5.461], [0.193, 8.676, 6.294], [5.465, 7.693, 11.106], [7.604, 3.389, 11.454], [8.745, 1.502, 9.533], [8.969, 6.434, 11.515], [3.62, 5.138, 14.017], [2.92, 0.428, 12.229], [6.125, 0.938, 15.967], [9.162, 6.832, 22.705], [2.337, 0.535, 18.858], [7.412, 9.584, 24.478], [5.665, 8.295, 24.098], [3.874, 8.24, 20.71], [2.167, 4.312, 22.515], [2.386, 8.181, 18.73], [3.916, 1.902, 24.537], [9.108, 5.315, 18.76], [3.909, 0.227, 20.956], [5.496, 5.328, 18.948], [9.169, 3.053, 24.103], [0.414, 0.468, 23.004], [5.67, 4.303, 22.518], [0.418, 1.902, 24.532], [8.697, 7.887, 19.352], [0.424, 0.342, 20.77], [7.402, 2.851, 20.567], [9.163, 8.296, 24.097], [9.316, 9.448, 20.442], [3.91, 9.586, 24.472], [7.414, 7.144, 24.525], [5.952, 2.363, 15.119], [2.18, 5.463, 18.861], [3.897, 5.492, 20.888], [9.195, 0.094, 18.811], [7.414, 5.713, 22.998], [7.438, 1.41, 18.982], [5.843, 2.864, 18.514], [3.8, 2.962, 20.13], [5.494, 9.505, 20.442], [0.683, 2.984, 20.004], [2.25, 9.515, 20.345], [3.911, 7.146, 24.524], [3.914, 4.341, 24.47], [2.195, 4.2, 20.437], [0.275, 1.363, 18.769], [0.41, 9.587, 24.469], [3.913, 5.715, 22.998], [7.321, 6.452, 18.916], [7.389, 5.428, 20.772], [7.418, 1.9, 24.539], [3.915, 0.468, 23.01], [0.416, 4.342, 24.466], [3.946, 6.818, 19.214], [5.668, 9.554, 22.52], [2.165, 6.834, 22.7], [5.669, 3.05, 24.105], [2.167, 1.582, 22.716], [9.121, 2.627, 18.723], [5.664, 6.828, 22.708], [0.526, 8.358, 20.594], [2.162, 9.558, 22.514], [9.166, 4.307, 22.515], [2.167, 3.054, 24.101], [5.667, 1.579, 22.723], [4.051, 1.659, 18.406], [3.369, 3.217, 17.195], [9.165, 1.582, 22.719], [7.416, 0.465, 23.011], [0.371, 5.379, 20.883], [7.297, 1.238, 17.037], [7.428, 10.438, 20.802], [2.163, 8.298, 24.094], [3.972, 6.344, 17.127], [5.655, 3.945, 20.372], [0.413, 5.717, 22.993], [7.419, 4.34, 24.473], [9.158, 9.557, 22.518], [9.198, 4.009, 20.269], [2.072, 5.54, 16.696], [0.415, 7.146, 24.52], [7.719, 0.036, 12.853], [2.037, 9.249, 16.393], [0.751, 1.08, 16.861], [1.798, 2.398, 15.518], [4.588, 0.718, 16.611], [3.465, 9.239, 14.287], [3.287, 3.552, 14.305], [0.294, 6.82, 19.122], [9.094, 5.143, 15.778], [5.586, 0.367, 19.013], [5.749, 7.77, 15.35], [6.677, 10.184, 15.106], [0.829, 4.089, 16.174], [5.825, 7.913, 19.13], [0.643, 6.846, 16.891], [7.031, 5.982, 16.982], [5.314, 4.419, 16.791], [4.843, 2.329, 13.271]]}, "structure_after_r2SCAN": {"cell_angstrom": [10.5, 10.5, 30.0], "elements": "O O Si O Si O O O O O Si Si O O O O O O O Si O O Si O O O O O Si O O O O Si O Si O Si O O Si O O O Si O O O Si O Si Si Si Si Si O O O O O O O O O Si Si Si Si O Si O Si O O O Hf O O O O O O O Hf Hf O O O O O Hf Hf O O O O O O Hf Hf O O Hf O Hf O O Hf Hf O Hf Hf O O Hf O Hf O O Hf O O O O O O Hf O Hf O O Hf O O O Hf O Hf Hf O O Hf Hf O Ba Ba O Dy O O O Dy Ba O Ba O O O O O Dy Dy", "tags": "111011001000011111000100110010101011101010011011010000000011000001111111212212121112222111212211112111111221122112221222212122221122111211222112111111111111111111", "positions_angstrom": [[2.649, 3.042, 11.757], [10.212, 4.679, 9.726], [1.032, 0.601, 9.349], [2.556, 7.418, 8.93], [1.846, 1.627, 12.068], [2.631, 5.913, 14.755], [2.048, 0.667, 8.103], [3.734, 3.728, 6.17], [1.266, 9.634, 10.01], [0.396, 8.59, 7.886], [4.088, 7.032, 8.58], [5.14, 9.681, 7.051], [4.251, 5.845, 7.492], [0.994, 1.598, 13.394], [5.321, 0.053, 12.814], [8.085, 6.71, 14.034], [0.378, 7.226, 10.18], [0.87, 5.226, 11.945], [7.866, 5.01, 7.781], [4.957, 4.532, 6.854], [5.914, 10.472, 8.252], [8.036, 0.06, 9.813], [1.022, 4.642, 8.744], [4.654, 8.32, 7.79], [6.56, 2.302, 11.972], [6.432, 8.788, 10.39], [7.579, 8.41, 8.081], [7.849, 2.363, 8.52], [7.792, 6.1, 12.614], [9.134, 9.117, 6.009], [8.857, 2.338, 10.923], [1.551, 3.405, 7.832], [7.138, 4.223, 10.164], [1.189, 8.236, 9.234], [5.201, 5.028, 14.457], [10.318, 5.883, 10.87], [4.229, 8.442, 11.757], [7.139, 3.821, 8.6], [3.512, 5.294, 12.325], [9.204, 5.132, 5.638], [2.326, 4.616, 11.457], [6.347, 9.361, 5.976], [3.873, 10.435, 6.378], [2.272, 4.85, 9.818], [3.941, 9.722, 12.784], [7.524, 7.031, 5.894], [6.384, 6.776, 12.073], [10.091, 1.044, 8.751], [2.306, 0.413, 6.52], [1.114, 1.544, 10.625], [7.704, 5.474, 6.232], [7.001, 9.549, 9.076], [0.225, 5.644, 6.025], [2.143, 3.384, 6.29], [7.676, 8.526, 6.456], [5.615, 3.677, 8.071], [6.231, 4.824, 5.826], [2.024, 1.841, 5.786], [4.921, 6.692, 9.9], [7.906, 4.432, 12.627], [0.423, 7.21, 5.569], [0.58, 5.734, 7.619], [1.295, 9.807, 5.854], [1.266, 4.502, 5.461], [0.193, 8.676, 6.294], [5.468, 7.66, 11.078], [7.62, 3.345, 11.444], [8.75, 1.496, 9.524], [8.936, 6.405, 11.481], [3.668, 4.967, 13.968], [3.049, 0.515, 12.134], [6.061, 0.562, 15.857], [9.148, 6.32, 22.57], [2.31, 0.036, 18.711], [7.399, 9.072, 24.344], [5.651, 7.784, 23.964], [3.866, 7.754, 20.585], [2.153, 3.8, 22.381], [2.388, 7.697, 18.592], [3.902, 1.39, 24.403], [9.102, 4.83, 18.627], [3.901, -0.256, 20.801], [5.505, 4.843, 18.834], [9.155, 2.541, 23.968], [0.4, -0.044, 22.87], [5.656, 3.792, 22.384], [0.404, 1.39, 24.397], [8.683, 7.402, 19.238], [0.404, -0.139, 20.627], [7.388, 2.36, 20.441], [9.149, 7.784, 23.963], [9.299, 8.977, 20.305], [3.896, 9.074, 24.338], [7.4, 6.632, 24.391], [5.862, 2.01, 15.043], [2.167, 5.0, 18.724], [3.882, 5.0, 20.754], [9.184, -0.392, 18.651], [7.4, 5.201, 22.864], [7.425, 0.934, 18.849], [5.819, 2.385, 18.41], [3.778, 2.482, 20.021], [5.486, 9.023, 20.306], [0.687, 2.506, 19.85], [2.238, 9.024, 20.206], [3.898, 6.634, 24.39], [3.9, 3.829, 24.336], [2.179, 3.724, 20.309], [0.258, 0.888, 18.64], [0.396, 9.075, 24.335], [3.899, 5.203, 22.864], [7.32, 5.962, 18.806], [7.387, 4.933, 20.647], [7.404, 1.388, 24.405], [3.901, -0.044, 22.876], [0.402, 3.831, 24.332], [3.951, 6.333, 19.111], [5.654, 9.042, 22.386], [2.151, 6.322, 22.566], [5.655, 2.538, 23.971], [2.153, 1.07, 22.582], [9.107, 2.145, 18.609], [5.65, 6.316, 22.574], [0.512, 7.885, 20.461], [2.148, 9.046, 22.38], [9.153, 3.795, 22.381], [2.153, 2.542, 23.966], [5.654, 1.067, 22.589], [4.033, 1.183, 18.334], [3.363, 2.746, 17.117], [9.151, 1.07, 22.584], [7.402, -0.047, 22.877], [0.358, 4.884, 20.746], [7.268, 0.841, 16.894], [7.414, 9.952, 20.663], [2.149, 7.786, 23.96], [4.018, 5.857, 17.036], [5.645, 3.455, 20.256], [0.4, 5.205, 22.859], [7.405, 3.828, 24.339], [9.144, 9.045, 22.384], [9.187, 3.523, 20.139], [2.081, 5.175, 16.588], [0.401, 6.635, 24.386], [7.769, -0.146, 12.886], [1.97, 8.845, 16.264], [0.743, 0.695, 16.72], [1.876, 2.028, 15.463], [4.555, 0.293, 16.507], [3.328, 9.213, 14.143], [3.29, 3.392, 14.27], [0.274, 6.339, 19.017], [9.144, 4.882, 15.633], [5.581, -0.131, 18.862], [5.756, 7.44, 15.433], [6.615, 9.825, 14.971], [0.869, 3.74, 16.001], [5.824, 7.429, 19.0], [0.61, 6.432, 16.782], [7.033, 5.522, 16.867], [5.313, 3.966, 16.68], [4.827, 2.154, 13.158]]}, "notes_on_the_results": {"known_limit": "Where our DFT code holds a lanthanide's 4f shell in the core, it uses pslibrary's PAW files with an added f projector. That projector was set by agreement with VASP, so a repeat in VASP isn't wholly independent. "}, "run_times": ["melt and quench of 2 cells with the learned potential PET-MAD, 64 runs (162 atoms): 2,044 to 5,319 s each on 4 vCPUs (AMD EPYC, Intel Xeon).", "r²SCAN relaxation in our DFT code, 128 runs (162 atoms): 120 to 1,355 s each on 16 vCPUs (AMD EPYC, Intel Xeon).", "HSE06 single point in our DFT code, 4 runs (162 atoms): 487 to 841 s each on 16 vCPUs (AMD EPYC)."]}